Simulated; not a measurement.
{"formula": "Ba5Sb3H", "space_group": "I4/mcm", "property": "orbital make-up of the electronic states", "method": {"name": "r²SCAN+rVV10, with Löwdin's projections of the states", "program": "our DFT code", "known_error": "In our tests on 61 crystals, our DFT code and VASP agreed within 0.05 eV on a centre and 1 point on a share nine times in ten, but another choice of orbitals often changes a share by 10 to 60% of itself, and typically moves a centre by 0.1 eV, or by 0.3 for an early metal's d and 0.7 for a metal's p."}, "notes": ["Our DFT code projects the states on free atoms' orbitals, made orthogonal by Löwdin's method, and our own script averages over energy, so counts and shares are approximate.", "A shell's centre is the mean energy of the middle 80% of its filled states, over all its element's atoms, and its marks are the means around their 10% and 90% points. Its count includes its share of the bonds, so a formally empty shell has one too.", "Energies are from the valence-band top, and states are counted down to −12 eV, or −17 for Ba 5p, Sb 5s and Sb 5p. A shell may have gaps between its marks, so its centre is a mean and needn't be a level. Weight in a distant band can pull a mark far out, and the centre too.", "The shares of the highest filled and the lowest empty state are means over any states that are degenerate with them. Those within 0.3 eV can differ, since a flatter band nearby can outweigh that state.", "The rest of the states lies in shells that aren't named, such as most elements' outer s, or in no orbital, as between the atoms. Most metals' empty p shells aren't projected on, so their neighbours' counts and shares take in part of that weight.", "The empty d shell of Ba is projected on for the shares, and not for the counts.", "The d shell of Ba is wide enough to take in part of the neighbours' states, so its weight in the filled states can be too high.", "These states are calculated without spin–orbit coupling, which would split Ba 5p and Sb 5p.", "The remaining notes are on the crystal's structure and ground state.", "Without spin–orbit coupling, a narrow gap in r²SCAN+rVV10 of a compound of Sb, Te, Hg or Tl can be too wide as well as too narrow.", "With spin–orbit coupling a gap in r²SCAN+rVV10 is usually too narrow, so it needn't be nearer the real one than the gap without."], "structure": {"cell": {"a": 9.401, "c": 15.364}, "sites": [["Ba", "4c", 0, 0, 0], ["Ba", "16l", 0.1544, 0.6544, 0.1429], ["Sb", "4a", 0, 0, 0.25], ["Sb", "8h", 0.3492, 0.8492, 0], ["H", "4b", 0, 0.5, 0.25]], "relaxed_in": "r²SCAN+rVV10", "starting_structure": "a calculated one from the Alexandria database"}, "values": {"filled_shells": {"Ba 5p": {"electrons_per_atom": 6.0, "centre_eV": -13.58, "lower_mark_eV": -13.9, "upper_mark_eV": -13.3}, "Sb 5s": {"electrons_per_atom": 1.8, "centre_eV": -7.84, "lower_mark_eV": -8.1, "upper_mark_eV": -7.7}, "Sb 5p": {"electrons_per_atom": 4.9, "centre_eV": -1.05, "lower_mark_eV": -1.8, "upper_mark_eV": -0.3}, "H 1s": {"electrons_per_atom": 1.6, "centre_eV": -3.25, "lower_mark_eV": -3.4, "upper_mark_eV": -2.1}}, "shares_within_0.3_eV_of_the_valence_band_top_percent": {"Sb 5p": 61, "Ba 5d": 32, "H 1s": 2, "Sb 5s": 1, "the rest": 5}, "shares_within_0.3_eV_of_the_conduction_band_bottom_percent": {"Ba 5d": 87, "Sb 5p": 4, "the rest": 9}, "shares_of_the_highest_filled_state_percent": {"Sb 5p": 68, "Ba 5d": 28, "Sb 5s": 1, "the rest": 4}, "shares_of_the_lowest_empty_state_percent": {"Ba 5d": 88, "Sb 5p": 2, "the rest": 10}}, "ground_state": {"method": "r²SCAN+rVV10", "program": "our DFT code", "energy_above_hull_meV_per_atom": 15, "magnetic_order": "none"}, "notes_on_the_results": {"notes": ["The highest energy at which Ba 5p holds most of the states is −13.29 eV, and the next band begins 4.95 eV above that.", "The remaining notes are on the crystal's structure and ground state.", "The crystal lies 15 meV per atom above another structure of this formula, one from our own calculations in space group P6_3/mcm."]}, "run_times": {"this_property": ["Our DFT code, r²SCAN+rVV10 single point with density of states, 2 runs (18 atoms, 4×4×4 k-mesh, 8×8×8 k-mesh for the density of states): 54 to 79 s each on 16 vCPUs (Intel Xeon).", "Of these, the runs added for the analysis of the shells (methods run: r²SCAN+rVV10) used 14 vCPU-minutes.", "Of these, the runs added for the analysis of the band edges (methods run: r²SCAN+rVV10) used 21 vCPU-minutes.", "A calculation may also rest on runs that weren't added for it."]}}